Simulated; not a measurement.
{"formula": "Rb4La3PuO8", "space_group": "R-3m", "property": "Bader charges", "method": {"name": "r²SCAN+U (U = 1 eV on Pu), with Bader's analysis of the density", "program": "our DFT code", "known_error": "In our tests on over 100 crystals, our DFT code's and VASP's mean charges of an element differed by 0.01 e in the median, and by about 0.3 e at most, in perchlorates, where our DFT code's match a calculation with all the electrons."}, "notes": ["A Bader charge is not an oxidation state: in a salt it's usually smaller, and in an alloy it also counts how the atoms share the space.", "Our own script averages the atoms' charges, and gives any maximum of the density on a bond between two like atoms of a non-metal or metalloid to those atoms.", "The values leave out spin–orbit coupling.", "The remaining notes are on the crystal's structure and ground state.", "With spin–orbit coupling a gap in r²SCAN+U is usually too narrow, so it needn't be nearer the real one than the gap without.", "r²SCAN+U can choose the wrong magnetic order, or give one to a crystal that really has none."], "caution": "The crystal's structure or ground state is in some doubt; see the notes after the results.", "structure": {"cell": {"a": 7.423, "c": 19.59}, "sites": [["Rb", "3a", 0, 0, 0], ["Rb", "9e", 0.5, 0, 0], ["La", "9d", 0.5, 0, 0.5], ["Pu", "3b", 0, 0, 0.5], ["O", "6c", 0, 0, 0.2275], ["O", "18h", 0.1639, 0.8361, 0.5606]], "relaxed_in": "r²SCAN+U (U = 1 eV on Pu)", "starting_structure": "a calculated one from the Alexandria database"}, "values": {"mean_charges_e": {"Rb": 0.8, "La": 2.04, "Pu": 2.03, "O": -1.42}, "mean_basin_volumes_Å3": {"Rb": 25.1, "La": 19.4, "Pu": 19.3, "O": 16.7}}, "ground_state": {"method": "r²SCAN+U", "program": "our DFT code", "energy_above_hull_meV_per_atom": 0, "magnetic_order": "ferromagnetic", "kind_of_order_is_decided_in_this_method": false}, "notes_on_the_results": {"notes": ["The remaining notes are on the crystal's structure and ground state.", "The ground state's moments on plutonium are the spins alone, without the orbital moments that spin–orbit coupling brings. The real moments on plutonium, and their order, may be quite different, or they may vanish.", "The magnetic order is undecided, since the lowest states are too close to rank with confidence. The spins lie 7.4 Å or more apart and hardly couple, so they would be paramagnetic at all but the lowest temperatures."]}, "run_times": {"this_property": ["Our DFT code, r²SCAN+U single point with Bader charges (16 atoms, 128 k-points, spin-polarised): 45 s on 16 vCPUs (Intel Xeon)."]}}